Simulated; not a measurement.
{"formula": "C13H9ClO4", "space_group": "P2_1", "property": "Bader charges", "method": {"name": "r²SCAN+rVV10, with Bader's analysis of the density", "program": "our DFT code", "known_error": "In our tests on over 100 crystals, our DFT code's and VASP's mean charges of an element differed by 0.01 e in the median, and by about 0.3 e at most, in perchlorates, where our DFT code's match a calculation with all the electrons."}, "notes": ["Sites are numbered by element in the order of the structure's list, and are given only where an element's atoms differ by 0.05 e or more.", "A Bader charge is not an oxidation state: in a salt it's usually smaller, and in an alloy it also counts how the atoms share the space.", "Our own script averages the atoms' charges, and gives any maximum of the density on a bond between two like atoms of a non-metal or metalloid to those atoms.", "The remaining notes are on the crystal's structure and ground state.", "In a crystal of molecules, the gap in r²SCAN+rVV10 was typically 35 to 45% narrower than by G₀W₀ in our tests."], "structure": {"cell": {"a": 5.099, "b": 9.033, "c": 11.977, "beta": 101.92}, "sites": [["C", "2a", -0.0024, 0, 0.1021], ["C", "2a", 0.0489, 0.6079, 0.8037], ["C", "2a", 0.0537, 0.0758, 0.3906], ["C", "2a", 0.1153, 0.5277, 0.7039], ["C", "2a", 0.1616, 0.3692, 0.9101], ["C", "2a", 0.2015, 0.5306, 0.2277], ["C", "2a", 0.2514, 0.1763, 0.3577], ["C", "2a", 0.2665, 0.7193, 0.8547], ["C", "2a", 0.3053, 0.4081, 0.7265], ["C", "2a", 0.3143, 0.3283, 0.8324], ["C", "2a", 0.3748, 0.6615, 0.2315], ["C", "2a", 0.4549, 0.361, 0.6521], ["C", "2a", 0.477, 0.1987, 0.8458], ["H", "2a", -0.0045, 0.5637, 0.2282], ["H", "2a", 0.1582, 0.2973, 0.9823], ["H", "2a", 0.2013, 0.4662, 0.1511], ["H", "2a", 0.2055, 0.7806, 0.9237], ["H", "2a", 0.2742, 0.4622, 0.3029], ["H", "2a", 0.2955, 0.7961, 0.7878], ["H", "2a", 0.456, 0.6625, 0.8866], ["H", "2a", 0.4561, 0.4102, 0.57], ["H", "2a", 0.4819, 0.1271, 0.9187], ["O", "2a", 0.1514, 0.0362, 0.0398], ["O", "2a", 0.1917, 0.1892, 0.2423], ["O", "2a", 0.3791, 0.7448, 0.3268], ["O", "2a", 0.4424, 0.237, 0.4161], ["Cl", "2a", 0.0783, 0.0235, 0.5286]], "relaxed_in": "r²SCAN+rVV10", "starting_structure": "a measured one from the Crystallography Open Database"}, "values": {"mean_charges_e": {"C": 0.32, "H": 0.08, "O": -1.18, "Cl": -0.18}, "charges_of_unlike_sites_e": {"C1": 0.97, "C2": 0.45, "C3": 0.1, "C4": 0.02, "C5": -0.04, "C6": 0.01, "C7": 1.64, "C8": -0.04, "C9": 0.06, "C10": -0.02, "C11": 0.44, "C12": 0.53, "C13": 0.04, "H1": 0.05, "H2": 0.09, "H3": 0.07, "H4": 0.06, "H5": 0.08, "H6": 0.04, "H7": 0.09, "H8": 0.16, "H9": 0.11, "O1": -1.2, "O2": -1.11, "O3": -1.17, "O4": -1.23}, "mean_basin_volumes_Å3": {"C": 9.0, "H": 6.2, "O": 16.0, "Cl": 31.8}}, "ground_state": {"method": "r²SCAN+rVV10", "program": "our DFT code", "energy_above_hull_meV_per_atom": 291, "magnetic_order": "none"}, "notes_on_the_results": {"notes": ["The remaining notes are on the crystal's structure and ground state.", "Its volume ends 8% smaller than in the measured structure from which it began. The calculation leaves out thermal and zero-point expansion."]}, "run_times": {"this_property": ["Our DFT code, r²SCAN+rVV10 single point with Bader charges (54 atoms, 72 k-points): 25 s on 16 vCPUs (AMD EPYC)."]}}